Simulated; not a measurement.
{"material": "A free film of polar orthorhombic (Pca2₁) HfO2 with (111) faces, 5 layers of cations thick, at its crystal's own lattice, with 1 × (O²⁻ added on the polarisation's positive face and O²⁻ taken off on its negative one) in the cell", "series": ["A free film of polar orthorhombic (Pca2₁) HfO2 with (111) faces, 5 layers of cations thick, at its crystal's own lattice. What changes is what cancels the polarisation's bound charge.", "A free film of a compound in the phase polar orthorhombic (Pca2₁) with (111) faces, 5 layers of cations thick, at its crystal's own lattice, with 1 × (O²⁻ added on the polarisation's positive face and O²⁻ taken off on its negative one) in the cell. What changes is the compound."], "method": "Plane-wave PAW DFT in VASP 6.6.1, with static nuclei and a 600 eV cutoff, on a neutral periodic film of Hf20O40 with 14 Å of vacuum and a dipole correction. It was cut from the crystal's r²SCAN+rVV10 structure (indexed on a cell of 5.225, 5.015 and 5.038 Å at 90.0°, 90.0° and 90.0°), with a face of 7.108 × 7.242 Å at 60.8°. Energies are on a 1×2 k-mesh that is shifted off Γ. Levels are on a 2×2 one with Γ, which can miss a band's edge, and so are HSE06's energies, as differences from r²SCAN+rVV10's. One-shot HSE06 is HSE06's energy and levels on r²SCAN+rVV10's orbitals, without self-consistency. There is no vibrational energy, substrate or electrode. The learned potential PET-MAD, with an electrostatic term of ours, relaxed 738 arrangements of a face on 1 cut of the crystal, with the inside held, and then 26 whole films. It also relaxed 3 starts made from the forms that like films take at another thickness or strain, in a smaller cell or in a like compound. This film comes from such a start. With steps from PET-MAD, r²SCAN+rVV10 relaxed 3 structures, and this is the lowest that keeps the phase. The others ended +0.00 and +0.57 eV from it. No larger cell was searched, and no other phase unless this film or a like one fell into it. Every atom was free, with no symmetry. The other functionals' values are single points on that structure and on its crystal's. By our own marks, a film keeps its phase if at most a twentieth of its middle layers' bonds break, as few are new, and as vectors they lie within 0.35 Å of the crystal's on average. A bond that moves by over 1.2 Å counts as broken.", "known_errors": ["We have no measured energy for this sort of ending.", "The crystals' ionisation energies in HSE06, one-shot or self-consistent, against 9 from photoemission on oxides and GaN: 7% off on average (our mark is 10%), and 3 are too large in size; the changes between them are 71% off (mark 50%), and 24 of 27 go the right way. This missed our marks.", "A search with twice the effort, from another seed, found a lower form, by over 0.02 J/m², in 3 of 34 films with an ending or moved ions that keep their phase. The largest gain was 0.09 J/m², or 8% of their mean surface energy.", "The records give the forms so found, but a film with no such start may have missed as much.", "In PBEsol, Quantum ESPRESSO's energies for each area differ from VASP's by 1.1% on average, in 82 of our bare films.", "On average over the 348 of our bare HfO2 films that had both, one-shot HSE06 differs from self-consistent HSE06 by 0.3% in the energy for each area, +0.05 eV (+0.6%) in the ionisation energy and +0.13 eV (+2.5%) in the gap.", "Another code, our DFT code, with its own PAW files, puts the polar, antipolar and tetragonal crystals' r²SCAN+rVV10 energies over the monoclinic's within 2.1 meV per cation of VASP's, and within 3.5%."], "doubts": ["Some of these results are doubtful; see the notes after them."], "thickness_at_the_crystal's_density_nm": 1.47, "r²SCAN+rVV10_phase": "Of the 53 bonds that its middle has as cut, it has broken 1, and it has made 1 new. As vectors they lie 0.27 Å from the crystal's. The coordination there is 7.0. So it keeps its phase.", "energies": {"about": "The film's energy over that of its crystal, for the area of its two faces, so it's their mean.", "excess_energy_J_per_m2": {"r²SCAN+rVV10": 1.762, "r²SCAN": 1.53, "PBEsol": 1.423, "LDA": 1.644, "one-shot HSE06": 1.422, "spread_as_percent_of_the_main_value": 19}, "the_compound's_usual_phase": "monoclinic (P2₁/c)", "the_film's_energy_over_that_phase's_crystal_meV_per_cation": {"r²SCAN+rVV10": 538.8, "r²SCAN": 490.6, "PBEsol": 459.0, "LDA": 509.4, "one-shot HSE06": 470.5}, "its_own_crystal's_part_of_that_meV_per_cation": {"r²SCAN+rVV10": 44.8, "r²SCAN": 61.7, "PBEsol": 60.0, "LDA": 48.6, "one-shot HSE06": 71.9}, "energy_of_the_change_from_the_bare_film_eV": {"for": "each pair of charges", "r²SCAN+rVV10": -0.005, "r²SCAN": 0.158, "PBEsol": 0.007, "LDA": -0.141, "one-shot HSE06": 0.366, "methods_agree_on_the_sign": "no"}}, "r²SCAN+rVV10_stress": {"about": "The film's stress beyond its crystal's, as the mean of its two faces. It's positive where a face would shrink, and x is along the cell's first axis.", "excess_stress_N_per_m": {"xx": 5.8, "yy": 2.47, "xy": -0.35}}, "r²SCAN+rVV10_polarisation": {"the_crystal's_bound_charge_by_formal_charges": "0.91 e on each face of the cell (33 μC/cm²), positive on the bottom", "opposite_charge_of_the_moved_ions_e": 2}, "levels_eV": {"the_top's_vacuum_over_the_bottom's": {"r²SCAN+rVV10": -0.42, "r²SCAN": -0.42, "PBEsol": -0.38, "LDA": -0.37}, "about_the_edges": "Against the vacuum beside each face. The film's own edges are its last filled and first empty levels, wherever in the film they lie. The crystal's edges are those of the bulk, placed by the mean potential at the middle layers' cations, so they leave out surface states and confinement.", "the_film's_own_edges": {"r²SCAN+rVV10": {"top": {"ionisation_energy": 5.81, "electron_affinity": 1.88}, "bottom": {"ionisation_energy": 6.23, "electron_affinity": 2.3}, "gap": 3.94}, "one-shot HSE06": {"top": {"ionisation_energy": 6.53, "electron_affinity": 1.56}, "bottom": {"ionisation_energy": 6.95, "electron_affinity": 1.98}, "gap": 4.97}}, "the_crystal's_edges": {"r²SCAN+rVV10": {"top": {"ionisation_energy": 5.97, "electron_affinity": 0.99}, "bottom": {"ionisation_energy": 6.39, "electron_affinity": 1.42}, "gap": 4.98}, "one-shot HSE06": {"top": {"ionisation_energy": 6.72, "electron_affinity": 0.49}, "bottom": {"ionisation_energy": 7.14, "electron_affinity": 0.91}, "gap": 6.23}}, "change_in_the_crystal's_ionisation_energy_from_the_bare_film_as_the_faces'_mean": {"r²SCAN+rVV10": -1.22, "one-shot HSE06": -1.22, "methods_agree_on_the_sign": "yes"}}, "r²SCAN+rVV10_structure": {"about": "Coordinations are Hoppe's effective ones, with their weighted bond lengths. An anion's charge is Bader's, with its hydrogens'. A face's anions are those down to 1.2 Å under its outer layer of cations.", "space_group_within_0.05_A": "P1", "its_cut_leaves_two_like_faces": false, "the_crystal": {"coordination": 6.8, "bond_A": 2.131, "bader_charge_e": 2.67, "anions": ["4 O on 3 cations at 2.10 Å, -1.32 e", "4 O on 4 cations at 2.17 Å, -1.34 e"]}, "layers_of_cations_from_the_top": {"coordination": [5.4, 6.6, 7.0, 6.9, 5.3], "bond_A": [2.085, 2.128, 2.152, 2.144, 2.082], "bader_charge_e": [2.62, 2.66, 2.66, 2.66, 2.62]}, "spacings_between_them_A": [2.925, 2.915, 2.869, 2.921], "their_changes_from_the_crystal's_percent": [-0.5, -0.8, -2.4, -0.6], "each_face's_anions_and_any_foreign_ones_inside": {"top": ["1 O on 2 cations at 1.99 Å, -1.30 e", "3 O on 3 cations at 2.18 Å, -1.35 e", "3 O on 4 cations at 2.19 Å, -1.35 e"], "bottom": ["1 O on 2 cations at 1.99 Å, -1.30 e", "4 O on 3 cations at 2.17 Å, -1.35 e", "2 O on 4 cations at 2.17 Å, -1.34 e"]}, "cell_A": [[7.108, 0.0, 0.0], [3.538, 6.319, 0.0], [0.0, 0.0, 27.3]], "fractional_positions": {"O": "0.7904 0.3471 0.7429; 0.2225 0.4901 0.7420; 0.7959 0.8659 0.7402; 0.2707 0.8557 0.7364; 0.6397 0.6798 0.6922; 0.1415 0.1978 0.6889; 0.5692 0.2135 0.6874; 0.9497 0.9371 0.6505; 0.3884 0.6200 0.6434; 0.9820 0.5491 0.6415; 0.4689 0.9812 0.6326; 0.8020 0.3266 0.6214; 0.3307 0.3486 0.5889; 0.7937 0.8390 0.5756; 0.1605 0.9467 0.5735; 0.5533 0.6116 0.5483; 0.0127 0.3703 0.5430; 0.6663 0.2113 0.5350; 0.1326 0.6688 0.5225; 0.4351 0.0243 0.5206; 0.9897 0.0594 0.4790; 0.7413 0.6711 0.4707; 0.4475 0.5265 0.4656; 0.5942 0.1229 0.4481; 0.1581 0.3210 0.4479; 0.9830 0.7786 0.4265; 0.3264 0.8955 0.4249; 0.7864 0.3807 0.4121; 0.3148 0.4168 0.3747; 0.6445 0.7615 0.3683; 0.1255 0.1927 0.3576; 0.7317 0.1144 0.3553; 0.1717 0.8068 0.3484; 0.5527 0.5255 0.3129; 0.9716 0.5458 0.3122; 0.4711 0.0642 0.3088; 0.8422 0.8852 0.2633; 0.3221 0.8730 0.2593; 0.8932 0.2487 0.2575; 0.3229 0.3966 0.2571", "Hf": "0.9448 0.0319 0.7175; 0.9568 0.5081 0.7149; 0.4640 0.5220 0.7128; 0.4693 0.9915 0.7068; 0.6608 0.6543 0.6109; 0.6560 0.1444 0.6079; 0.1351 0.2071 0.6060; 0.1305 0.6899 0.5985; 0.3321 0.3360 0.5044; 0.3151 0.8343 0.5013; 0.7987 0.8960 0.4966; 0.7861 0.3871 0.4940; 0.9846 0.0456 0.4007; 0.9759 0.5318 0.3945; 0.4595 0.5942 0.3909; 0.4433 0.0962 0.3898; 0.6441 0.7530 0.2939; 0.6503 0.2197 0.2871; 0.1555 0.2358 0.2851; 0.1686 0.7114 0.2819"}}, "notes_on_the_results": {"doubts": ["By formal charges, the crystal's polarisation and any moved ions leave over 11 μC/cm² on each face. So its energy and stress include those of the field and the changed polarisation throughout it, and aren't its faces' own.", "It seems to have split into two opposed polar domains, so no shift is given."]}, "run_times": ["a crystal's r²SCAN+rVV10 relaxation in VASP, with steps from PET-MAD, 6 runs (12 atoms): 264 to 519 s each on 8 vCPUs (AMD EPYC).", "a search of the faces with the learned potential PET-MAD, 5 runs (60 atoms): 317 to 539 s each on 16 vCPUs (AMD EPYC, Intel Xeon).", "a film's r²SCAN+rVV10 relaxation in VASP, with steps from PET-MAD, 6 runs (60 atoms): 547 to 815 s each on 16 vCPUs (AMD EPYC, Intel Xeon).", "relaxations with the learned potential PET-MAD, 3 runs (60 atoms): 48 to 81 s each on 8 vCPUs (AMD EPYC, Intel Xeon).", "a film's single points in VASP, in r²SCAN+rVV10, r²SCAN, PBEsol and the LDA, with Bader's charges by critic2, 2 runs (60 atoms): 958 to 1,038 s each on 16 vCPUs (Intel Xeon).", "a film's one-shot HSE06 single point in VASP, after one in r²SCAN+rVV10, 2 runs (60 atoms): 927 to 1,053 s each on 16 vCPUs (AMD EPYC, Intel Xeon).", "a crystal's single points in VASP, in r²SCAN+rVV10, r²SCAN, PBEsol and the LDA, with Bader's charges by critic2, 2 runs (12 atoms): 207 to 257 s each on 8 vCPUs (AMD EPYC).", "a crystal's one-shot HSE06 single point in VASP, after one in r²SCAN+rVV10, 3 runs (12 atoms): 124 to 188 s each on 8 vCPUs (AMD EPYC).", "a crystal's r²SCAN+rVV10 relaxation in VASP, with steps from PET-MAD, 3 runs (12 to 24 atoms): 415 to 482 s each on 16 vCPUs (AMD EPYC).", "a crystal's single points in VASP, in r²SCAN+rVV10, r²SCAN, PBEsol and the LDA, with Bader's charges by critic2 (12 atoms): 176 s on 16 vCPUs (AMD EPYC)."]}